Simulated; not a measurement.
{"formula": "TbNiSb", "space_group": "F-43m", "property": "orbital make-up of the electronic states", "method": {"name": "r²SCAN, with Löwdin's projections of the states", "program": "our DFT code", "known_error": "In our tests on 61 crystals, our DFT code and VASP agreed within 0.05 eV on a centre and 1 point on a share nine times in ten, but another choice of orbitals often changes a share by 10 to 60% of itself, and typically moves a centre by 0.1 eV, or by 0.3 for an early metal's d and 0.7 for a metal's p."}, "notes": ["Our DFT code projects the states on free atoms' orbitals, made orthogonal by Löwdin's method, and our own script averages over energy, so counts and shares are approximate.", "A shell's centre is the mean energy of the middle 80% of its filled states, over all its element's atoms, and its marks are the means around their 10% and 90% points. Its count includes its share of the bonds, so a formally empty shell has one too.", "Energies are from the valence-band top, and states are counted down to −12 eV, or −17 for Tb 5d, Sb 5s and Sb 5p. A shell may have gaps between its marks, so its centre is a mean and needn't be a level. Weight in a distant band can pull a mark far out, and the centre too.", "The shares of the highest filled and the lowest empty state are means over any states that are degenerate with them. Those within 0.3 eV can differ, since a flatter band nearby can outweigh that state.", "The rest of the states lies in shells that aren't named, such as most elements' outer s, or in no orbital, as between the atoms. Most metals' empty p shells aren't projected on, so their neighbours' counts and shares take in part of that weight.", "The d shell of Tb is wide enough to take in part of the neighbours' states, so its weight in the filled states can be too high.", "These states are calculated without spin–orbit coupling, which would split Sb 5p.", "The remaining notes are on the crystal's structure and ground state.", "Tb is calculated as trivalent, with its 4f electrons held in the core, so their moment and levels are left out. Its PAW file is pslibrary's, regenerated with an added f projector that was set by agreement with VASP.", "The ground state's values with spin–orbit coupling are our DFT code's without it, plus the changes that VASP finds in r²SCAN, since our DFT code can't add it with our PAW files that hold 4f electrons in the core."], "caution": "The crystal's structure or ground state is in some doubt; see the notes after the results.", "structure": {"cell": {"a": 6.333}, "sites": [["Tb", "4a", 0, 0, 0], ["Ni", "4c", 0.25, 0.25, 0.25], ["Sb", "4b", 0.5, 0.5, 0.5]], "relaxed_in": "r²SCAN", "starting_structure": "a measured one from the Crystallography Open Database"}, "values": {"filled_shells": {"Tb 5d": {"electrons_per_atom": 2.4, "centre_eV": -2.54, "lower_mark_eV": null, "upper_mark_eV": -0.7}, "Ni 3d": {"electrons_per_atom": 8.9, "centre_eV": -1.71, "lower_mark_eV": -3.0, "upper_mark_eV": -1.0}, "Sb 5s": {"electrons_per_atom": 1.5, "centre_eV": -9.83, "lower_mark_eV": -10.4, "upper_mark_eV": -7.9}, "Sb 5p": {"electrons_per_atom": 3.7, "centre_eV": -3.16, "lower_mark_eV": -4.8, "upper_mark_eV": -1.0}}, "shares_within_0.3_eV_of_the_valence_band_top_percent": {"Tb 5d": 60, "Sb 5p": 19, "Ni 3d": 14, "the rest": 6}, "shares_within_0.3_eV_of_the_conduction_band_bottom_percent": {"Tb 5d": 41, "Ni 3d": 39, "Sb 5p": 14, "the rest": 5}, "shares_of_the_highest_filled_state_percent": {"Tb 5d": 74, "Sb 5p": 15, "Ni 3d": 4, "the rest": 8}, "shares_of_the_lowest_empty_state_percent": {"Ni 3d": 46, "Tb 5d": 39, "Sb 5p": 12, "the rest": 3}}, "ground_state": {"method": "r²SCAN", "program": "our DFT code", "energy_above_hull_meV_per_atom": 0, "magnetic_order_without_4f_moments": "none"}, "notes_on_the_results": {"notes": ["Part of Tb 5d lies far down, among the s bands, which pull its lower mark down to −7.2 eV, so that isn't given as a value.", "The remaining notes are on the crystal's structure and ground state.", "Learned potentials relaxed some other structures of this formula and put them higher, and DFT didn't calculate them, so one may still be lower.", "Without spin–orbit coupling, a narrow gap in r²SCAN of a compound of Sb, Te, Hg or Tl can be too wide as well as too narrow."]}, "run_times": {"this_property": ["Our DFT code, r²SCAN single point with density of states (3 atoms, 8×8×8 k-mesh, 15×15×15 k-mesh for the density of states): 9 s on 4 vCPUs (AMD EPYC)."]}}